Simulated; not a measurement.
{"formula": "NbFe4Al3", "space_group": "P4/mmm", "property": "relaxed structure and formation energy", "method": {"name": "r²SCAN", "program": "dft", "known_error": "On magnetic metals in our tests, it missed measured formation enthalpies by 0.08 eV per atom and volumes by 2% on average. Its competing phases and elements may have used any of our builds. Put on one zero, their energies agreed within 0.13 meV per atom in nine of ten, but about one magnetic run in fifty ended in another state."}, "notes": ["A learned potential took the relaxation's first steps, and DFT finished it. No distortion of lower symmetry was looked for, except any that an order of spins or orbitals brings, so the crystal may be unstable against one.", "The hull is built from a list of measured and predicted phases of these elements, in the same method. Most of those were relaxed by a learned potential and then loosely by DFT, which in a few left the potential's cell as it was.", "In our tests the cohesive energies of 22 transition metals missed by 0.4 eV per atom on average, and a compound carries its elements' errors in proportion.", "The states at the Fermi level are averaged over about 0.1 eV.", "A label such as Al1 counts that element's sites, in the structure's order.", "The formation energy is relative to bcc Nb, ferromagnetic bcc Fe and fcc Al.", "Our list of phases has no other structure of this formula, so none was compared.", "r²SCAN puts the magnetic metals Cr, Fe and Co too low in energy beside many of their compounds, so one that has been made can seem unstable, most of all where that element is among its competing phases. In our tests, the formation energies of CoSb, Co₂P, Zr₂Co, HfCo₂, FeGe, FeSi and Cr₃Si lay about 0.1 to 0.2 eV per atom above measured ones, but those of Pt's alloys with Cr or Fe (CrPt₃, FePt, FePt₃ and Fe₃Pt) lay about as far below.", "r²SCAN can give a metal moments that are too large, or that the real one lacks, and can choose the wrong order."], "structure": {"cell": {"a": 4.208, "c": 5.854}, "sites": [["Nb", "1a", 0, 0, 0], ["Fe", "4i", 0, 0.5, 0.2571], ["Al", "1b", 0, 0, 0.5], ["Al", "1c", 0.5, 0.5, 0], ["Al", "1d", 0.5, 0.5, 0.5]], "relaxed_in": "r²SCAN", "before_relaxation": {"source": "a calculated one from the Alexandria database", "space_group": "P4/mmm", "cell": {"a": 4.126, "c": 5.838}, "sites": [["Nb", "1a", 0, 0, 0], ["Fe", "4i", 0, 0.5, 0.2572], ["Al", "1b", 0, 0, 0.5], ["Al", "1c", 0.5, 0.5, 0], ["Al", "1d", 0.5, 0.5, 0.5]]}}, "values": {"formation_energy_eV_per_atom": -0.188, "energy_above_hull_meV_per_atom": 97, "cohesive_energy_eV_per_atom": 4.67, "band_gap_eV": 0.0, "states_at_fermi_level_per_eV_per_atom": 0.63, "unenhanced_sommerfeld_coefficient_mJ_per_K2_per_mol_of_atoms": 1.48, "density_g_per_cm3": 6.36, "volume_Å3_per_atom": 12.96, "magnetic_order": "antiferromagnetic", "kind_of_order_is_decided_in_this_method": true, "net_moment_μB_per_formula_unit": 0.0, "dimensions_of_bonding": 3, "is_polar": false, "nearest_neighbours_Å": {"Fe–Al": 2.54, "Nb–Fe": 2.59}, "neighbours": {"Nb": "8 Fe at 2.59 Å and 6 Al (2 at 2.93 and 4 at 2.98 Å)", "Fe": "6 Al (4 at 2.54 and 2 at 2.59 Å), 2 Nb at 2.59 Å and 6 Fe (1 at 2.84, 4 at 2.98 and 1 at 3.01 Å)", "Al1": "8 Fe at 2.54 Å, 2 Nb at 2.93 Å and 4 Al at 2.98 Å", "Al2": "8 Fe at 2.59 Å, 2 Al at 2.93 Å and 4 Nb at 2.98 Å", "Al3": "8 Fe at 2.54 Å and 6 Al (2 at 2.93 and 4 at 2.98 Å)"}, "lowest_mixture_of_other_formulas": [{"formula": "Fe2Al", "space_group": "P-3m1", "share_of_atoms": 0.375, "formation_energy_eV_per_atom": -0.227, "structure_is_from": "Alexandria"}, {"formula": "Nb2FeAl3", "space_group": "P6_3/mmc", "share_of_atoms": 0.375, "formation_energy_eV_per_atom": -0.408, "structure_is_from": "Alexandria"}, {"formula": "Fe3Al", "space_group": "R-3m", "share_of_atoms": 0.25, "formation_energy_eV_per_atom": -0.188, "structure_is_from": "our own calculations"}], "energy_above_that_mixture_meV_per_atom": 97}, "notes_on_the_results": {"notes": ["The relaxed crystal is itself among the listed phases, one from Alexandria."]}, "run_times": {"relaxation_and_ground_state": ["The learned potential PET-OMat, first guess at the structure, which DFT may not use (8 atoms): 11 s on 4 vCPUs (AMD EPYC).", "r²SCAN single point, 23 runs: from 6 s (8 atoms, 490 k-points, light settings) to 40 s (8 atoms, 864 k-points, spin-polarised) on 4 vCPUs (AMD EPYC), summing to 6.8 min.", "r²SCAN single point, 10 runs (16 atoms, spin-polarised): from 8 s (256 k-points, light settings) to 27 s (432 k-points) on 16 vCPUs (AMD EPYC), summing to 2.3 min.", "r²SCAN relaxation, 7 runs (spin-polarised): from 9 s (8 atoms, 392 k-points, 5 steps) to 34 s (16 atoms, 200 k-points, 8 steps) on 16 vCPUs (AMD EPYC), summing to 2.2 min.", "r²SCAN single point, 3 runs (8 atoms, spin-polarised, light settings): from 30 s (490 k-points) to 47 s (392 k-points) on 4 vCPUs (AMD EPYC), summing to 1.9 min.", "r²SCAN single point with band energies (8 atoms, 864 k-points, bands at 207 k-points, spin-polarised): 18 s on 16 vCPUs (AMD EPYC).", "Together these used 1.9 vCPU-hours."]}}